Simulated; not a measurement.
{"formula": "BaMo2(P2O7)2", "space_group": "C2/c", "property": "effective masses", "method": {"name": "r²SCAN+U without spin–orbit coupling or phonons, as the bare bands' conductivity masses, averaged over each edge's carriers at 300 K", "program": "The DFT code and BoltzTraP2 26.3.1"}, "notes": ["A carrier's mass is the harmonic mean over directions.", "The distance to the next band is the least at one k-point, among the states within 0.1 eV of the edge.", "The masses are averaged over magnetic domains.", "A density-of-states mass is that of one band with both spins which would hold as many carriers.", "The moments are held in their order, which a real crystal may have lost at 300 K. Another order, even of nearly the same energy, can halve or double a heavy mass.", "Values are capped at 50 mₑ. A heavier mass is only rough, and the interpolation's noise can make it far too light.", "These masses can depend strongly on the U, and with the same U two codes differed by a quarter in one of our tests. Real carriers in such a crystal may hop as small polarons, which are left out.", "Coordinates of k are in the reciprocal axes of the conventional cell.", "The remaining notes are on the crystal's structure and ground state.", "The gap in r²SCAN+U may be too narrow, but a U on Mo or W can also open a gap in a crystal that is really a metal.", "r²SCAN+U can choose the wrong magnetic order, or give one to a crystal that really has none."], "caution": "Some of these results are doubtful; see the notes after them.", "structure": {"cell": {"a": 10.884, "b": 10.68, "c": 9.871, "beta": 103.68}, "sites": [["Ba", "4c", 0.25, 0.25, 0], ["Mo", "4a", 0, 0, 0], ["Mo", "4e", 0, 0.4507, 0.25], ["P", "8f", 0.055, 0.3086, 0.5588], ["P", "8f", 0.2239, 0.0454, 0.301], ["O", "8f", 0.0154, 0.1783, 0.5937], ["O", "8f", 0.0379, 0.402, 0.9018], ["O", "8f", 0.0632, 0.3193, 0.4093], ["O", "8f", 0.1342, 0.0859, 0.1659], ["O", "8f", 0.1622, 0.0131, 0.4182], ["O", "8f", 0.1851, 0.4405, 0.2125], ["O", "8f", 0.1917, 0.3291, 0.6609]], "relaxed_in": "r²SCAN+U (U = 2.7 eV on Mo)", "starting_structure": "a measured one from the Crystallography Open Database"}, "values": {"electron_mass_mₑ": 3.8, "electron_masses_by_direction_mₑ": {"at 5° from a": 3.3, "at 5° from the normal to the ab plane": 3.8, "along b": 4.6}, "electron_density_of_states_mass_mₑ": 3.0, "effective_density_of_conduction_states_at_300_K_per_cm3": 1.3e+20, "conduction_bottom_at": "Γ", "distance_to_the_next_conduction_band_of_its_spin_eV": 0.02, "distance_to_the_conduction_bottom_of_the_other_spin_eV": 0.02, "hole_mass_mₑ": 7.9, "hole_masses_by_direction_mₑ": {"along c": 2.9, "along b": 30, "normal to the bc plane": "over 50"}, "hole_density_of_states_mass_mₑ": 6.6, "effective_density_of_valence_states_at_300_K_per_cm3": 4.3e+20, "valence_top_at": "zone-boundary point k = (0, 1, 0)", "distance_to_the_next_valence_band_of_its_spin_eV": 0.0, "distance_to_the_valence_top_of_the_other_spin_eV": 0.33}, "ground_state": {"method": "r²SCAN+U", "program": "dft", "energy_above_hull_meV_per_atom": 0, "magnetic_order": "ferrimagnetic", "kind_of_order_is_decided_in_this_method": false}, "notes_on_the_results": {"notes": ["The valence band comes within 0.02 eV of its top at Γ too.", "Holes, whose edge lies at the zone-boundary point k = (0, 1, 0): 2.92 mₑ along c, 29.5 along b and over 170 normal to the bc plane, with a harmonic mean of 7.85. Their band comes within 0.02 eV of that edge at Γ, where the gap counts as direct. Their density-of-states mass, that of one band with both spins which would hold as many carriers as all their valleys do, is 6.62 mₑ. At the edge's own wavevector, the next band of its spin lies 0.11 eV lower. Among the states within 0.1 eV of the edge, that vertical distance falls to zero. The other spin's edge lies about 0.33 eV lower.", "The remaining notes are on the crystal's structure and ground state.", "The magnetic order is undecided, since the lowest states are too close to rank with confidence.", "The gap depends on the order: in r²SCAN+U and on the same k-points, another state, with opposed spins and no net moment, has a gap that is 0.08 eV wider."], "on_the_method": {"known_error": "We have no test on magnets or on bands as narrow as its electrons' and holes', whose masses depend strongly on the functional and the U, and whose real carriers often hop as small polarons."}}, "run_times": {"this_property": ["r²SCAN+U single point with band energies, 6 runs (42 atoms, 96 k-points, spin-polarised): from 69 s (bands at 1 k-point) to 3.6 min (bands at 320 k-points) on 16 vCPUs (AMD EPYC), summing to 15 min.", "BoltzTraP2, band interpolation and Boltzmann transport (42 atoms, 24 bands, 494 irreducible k-points): 7 s on 4 vCPUs (AMD EPYC).", "Together these used 4.0 vCPU-hours."]}}